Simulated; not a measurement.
{"formula": "SnTe", "space_group": "P6_3/mmc", "property": "electric field gradients and quadrupole couplings", "method": {"name": "r²SCAN+rVV10", "program": "dft", "known_error": "In our tests on 74 crystals, 83 quadrupole couplings of various elements lay typically 10% from the measured ones, and within 25% four times in five, though small ones can be far off."}, "notes": ["The gradients are for atoms at rest. Vzz is the tensor's principal value of largest size.", "Spin–orbit coupling is left out, which can move the gradients at and beside Sn and Te. In our tests it moved some heavy elements' by next to nothing, and Bi's in Bi₂Se₃ by over half."], "caution": "Some of these results are doubtful; see the notes after them.", "structure": {"cell": {"a": 4.345, "c": 7.881}, "sites": [["Sn", "2a", 0, 0, 0], ["Te", "2c", "1/3", "2/3", 0.25]], "relaxed_in": "r²SCAN+rVV10", "starting_structure": "a calculated one from the Alexandria database"}, "values": {"sites": {"Sn": {"Vzz_1e21_V_per_m2": -0.79, "asymmetry": 0.0, "Vzz_axis": "along c"}, "Te": {"Vzz_1e21_V_per_m2": 9.25, "asymmetry": 0.0}}}, "ground_state": {"method": "r²SCAN+rVV10", "program": "dft", "energy_above_hull_meV_per_atom": 68, "magnetic_order": "none"}, "notes_on_the_results": {"notes": ["By Löwdin's projections, Sn's p orbital along the axis of Vzz holds 0.64 electrons, and the two across it 0.64 each on average. These counts move charge from anions to cations, so they compare only between sites with like neighbours, and to about 0.03 electron. In our tests an imbalance of under 0.2 electron followed the gradient poorly.", "At Te, a coarser mesh of k-points may change the gradient by up to a quarter, or by 0.04 × 10²¹ V/m² where it is small.", "The remaining notes are on the crystal's structure and ground state.", "The crystal lies 68 meV per atom above another structure of this formula, a measured one (COD 4031692) in space group Fm-3m."]}, "run_times": {"this_property": ["r²SCAN+rVV10 single point with electric field gradients, 2 runs (4 atoms): 5 s (3,971 k-points) and 13 s (9,464 k-points) on 16 vCPUs (Intel Xeon).", "r²SCAN+rVV10 single point (4 atoms, 2,025 k-points): 23 s on 4 vCPUs (Intel Xeon).", "Together these used 6.3 vCPU-minutes."]}}